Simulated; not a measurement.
{"formula": "PdAu2Zn4", "space_group": "Cmmm", "property": "electric field gradients and quadrupole couplings", "method": {"name": "r²SCAN", "program": "our DFT code", "known_error": "These runs use's own PAW data, which differ from the ground state's."}, "notes": ["The gradients are for atoms at rest. Vzz is the tensor's principal value of largest size. A coupling is the size of eQVzz/h, for the isotope's tabulated quadrupole moment Q (Stone, IAEA, INDC(NDS)-0833, 2021). A site's number counts its element's sites in the structure's order.", "Spin–orbit coupling is left out, which can move the gradients at and beside Au. In our tests it moved some heavy elements' by next to nothing, and Bi's in Bi₂Se₃ by over half."], "caution": "Some of these results are doubtful; see the notes after them.", "values": {"sites": {"Pd": {"Vzz_1e21_V_per_m2": 5.42, "asymmetry": 0.44, "isotope": "105Pd", "quadrupole_coupling_size_MHz": 86.5, "highest_NQR_line_MHz": 25.1}, "Au": {"Vzz_1e21_V_per_m2": 11.1, "asymmetry": 0.19, "Vzz_axis": "along a", "isotope": "197Au", "quadrupole_coupling_size_MHz": 147, "highest_NQR_line_MHz": 74.0}, "Zn1": {"Vzz_1e21_V_per_m2": 6.86, "asymmetry": 0.35, "isotope": "67Zn", "quadrupole_coupling_size_MHz": 20.2, "highest_NQR_line_MHz": 5.93}, "Zn2": {"Vzz_1e21_V_per_m2": 4.71, "asymmetry": 0.22, "isotope": "67Zn", "quadrupole_coupling_size_MHz": 13.9, "highest_NQR_line_MHz": 4.13}}}, "structure": {"cell": {"a": 6.412, "b": 8.43, "c": 4.206}, "sites": [["Pd", "2a", 0, 0, 0], ["Au", "4j", 0, 0.237, 0.5], ["Zn", "4e", 0.25, 0.25, 0], ["Zn", "4h", 0.2804, 0, 0.5]], "relaxed_in": "r²SCAN", "starting_structure": "a calculated one from the Alexandria database"}, "ground_state": {"method": "r²SCAN", "program": "our DFT code", "energy_above_hull_meV_per_atom": 46, "magnetic_order": "none"}, "notes_on_the_results": {"notes": ["By Löwdin's projections in our DFT code, Au's d orbitals hold 9.78 electrons, and dxy + dx²−y² − (dxz + dyz)/2 − dz² is 0.00, with z along the axis of Vzz. These counts move charge from anions to cations, so they compare only between sites with like neighbours, and to about 0.03 electron. A positive imbalance makes Vzz more positive, but uneven p orbitals, which aren't counted, often outweigh it.", "The gradient at Pd is what is left of large parts that cancel. In our repeats of gradients over 0.3 × 10²¹ V/m² that passed our other checks, our DFT code's and VASP's sizes differed by over a quarter at 3 of 36 sites of Pd.", "The gradient at Au is less sure than the known error says. Those of linear gold(I) were 11 to 38% too small, and those of square-planar gold(III) up to 1.9 mm/s off, most of all where the measured one is near zero.", "At Pd, Zn1 and Zn2, a coarser mesh of k-points may change the gradient by up to a quarter, or by 0.04 × 10²¹ V/m² where it is small."]}, "run_times": {"this_property": ["Our DFT code, r²SCAN single point with electric field gradients (7 atoms, 3,380 k-points): 3.5 min on 4 vCPUs (Intel Xeon).", "Our DFT code, r²SCAN single point with electric field gradients on a coarser k-mesh as a check (7 atoms, 1,600 k-points): 38 s on 4 vCPUs (Intel Xeon).", "Our DFT code, r²SCAN single point (7 atoms, 720 k-points): 23 s on 4 vCPUs (AMD EPYC).", "Together these used 18 vCPU-minutes."]}}